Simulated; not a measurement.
{"formula": "Sc6Ge2SbS3", "space_group": "C2/m", "property": "relaxed structure and formation energy", "method": {"name": "r²SCAN", "program": "dft", "known_error": "On compounds other than oxides and halides in our tests, it missed measured formation enthalpies by 0.06 eV per atom and volumes by 1.6% on average. Its competing phases and elements may have used any of our builds. Put on one zero, their energies agreed within 0.13 meV per atom in nine of ten, but about one magnetic run in fifty ended in another state."}, "notes": ["A learned potential took the relaxation's first steps, and DFT finished it. No distortion of lower symmetry was looked for, except any that an order of spins or orbitals brings, so the crystal may be unstable against one.", "The values with spin–orbit coupling rest on a further run, with no atom moved. All the others leave it out.", "The hull is built from a list of measured and predicted phases of these elements, in the same method. Most of those were relaxed by a learned potential and then loosely by DFT, which in a few left the potential's cell as it was.", "In our tests the cohesive energies of 22 transition metals missed by 0.4 eV per atom on average, and a compound carries its elements' errors in proportion.", "The states at the Fermi level are averaged over about 0.1 eV.", "A label such as Sc1 counts that element's sites, in the structure's order.", "Our list of phases has no other structure of this formula, so none was compared."], "values": {"formation_energy_eV_per_atom": -1.533, "energy_above_hull_meV_per_atom": 48, "cohesive_energy_eV_per_atom": 5.14, "band_gap_eV": 0.0, "states_at_fermi_level_per_eV_per_atom": 0.23, "unenhanced_sommerfeld_coefficient_mJ_per_K2_per_mol_of_atoms": 0.53, "density_g_per_cm3": 4.33, "volume_Å3_per_atom": 20.21, "magnetic_order": "none", "formation_energy_with_spin_orbit_eV_per_atom": -1.534, "band_gap_with_spin_orbit_eV": 0.0, "states_at_fermi_level_with_spin_orbit_per_eV_per_atom": 0.22, "dimensions_of_bonding": 3, "is_polar": false, "nearest_neighbours_Å": {"Sc–S": 2.63, "Sc–Ge": 2.69, "Sc–Sb": 2.82}, "neighbours": {"Sc1": "3 Ge (1 at 2.69 and 2 at 2.71 Å) and 3 S (2 at 2.74 and 1 at 2.75 Å)", "Sc2": "3 S (1 at 2.63 and 2 at 2.76 Å), 2 Ge at 2.70 Å and 1 Sb at 2.83 Å", "Sc3": "3 S (2 at 2.63 and 1 at 2.74 Å), 1 Ge at 2.69 Å, 2 Sb at 2.82 Å and 1 Sc at 3.60 Å", "Ge": "6 Sc (2 at 2.69, 2 at 2.70 and 2 at 2.71 Å) [octahedron, angles 88 to 94°]", "Sb": "6 Sc (4 at 2.82 and 2 at 2.83 Å) [octahedron, angles 86 to 94°]", "S1": "6 Sc (4 at 2.63 and 2 at 2.75 Å) [SSc₆ octahedron, angles 86 to 94°]", "S2": "6 Sc (1 at 2.63, 3 at 2.74 and 2 at 2.76 Å) [SSc₆ octahedron, angles 88 to 95°]"}, "shortest_distances_of_other_pairs_Å": {"Ge–Ge": 3.84, "Sb–Sb": 3.84, "Ge–Sb": 3.85}, "lowest_mixture_of_other_formulas": [{"formula": "Sc3GeS2", "space_group": "Immm", "share_of_atoms": 0.75, "formation_energy_eV_per_atom": -1.76, "structure_is_from": "Alexandria"}, {"formula": "ScSb", "space_group": "Fm-3m", "share_of_atoms": 0.167, "formation_energy_eV_per_atom": -1.121, "structure_is_from": "the Materials Project"}, {"formula": "ScGe", "space_group": "Cmcm", "share_of_atoms": 0.083, "formation_energy_eV_per_atom": -0.895, "structure_is_from": "the Materials Project"}], "energy_above_that_mixture_meV_per_atom": 48}, "structure": {"cell": {"a": 16.804, "b": 3.839, "c": 7.734, "beta": 103.56}, "sites": [["Sc", "4i", 0.1685, 0, 0.5826], ["Sc", "4i", 0.1735, 0, 0.0928], ["Sc", "4i", 0.4978, 0, 0.7315], ["Ge", "4i", 0.3332, 0, 0.6656], ["Sb", "2a", 0, 0, 0], ["S", "2c", 0, 0, 0.5], ["S", "4i", 0.3345, 0, 0.1668]], "relaxed_in": "r²SCAN", "before_relaxation": {"source": "a calculated one from the Alexandria database", "space_group": "C2/m", "cell": {"a": 16.814, "b": 3.834, "c": 7.756, "beta": 103.71}, "sites": [["Sc", "4i", 0.1677, 0, 0.5846], ["Sc", "4i", 0.174, 0, 0.0907], ["Sc", "4i", 0.4985, 0, 0.73], ["Ge", "4i", 0.3332, 0, 0.6654], ["Sb", "2a", 0, 0, 0], ["S", "2c", 0, 0, 0.5], ["S", "4i", 0.3347, 0, 0.1668]]}}, "notes_on_the_results": {"notes": ["Through its 3 S, each Sc shares edges with 3 Sc, and corners with 9 Sc (Sc–S–Sc 88 to 180°). That count leaves out Ge and Sb.", "The formation energy is relative to hcp Sc (ferromagnetic in r²SCAN, unlike the real metal; the moments lower that metal by about 40 meV per Sc atom), diamond Ge, rhombohedral Sb and orthorhombic S₈.", "No lower state came from starting with parallel spins."]}, "run_times": {"relaxation_and_ground_state": ["The learned potential PET-MAD, first guess at the structure, which DFT may not use (12 atoms): 9 s on 4 vCPUs (AMD EPYC).", "r²SCAN single point, 2 runs (12 atoms): 15 s (36 k-points, spin-polarised) and 15 s (135 k-points, light settings) on 4 vCPUs (AMD EPYC).", "r²SCAN single point, 3 runs (12 atoms): from 8 s (135 k-points, spin-polarised, light settings) to 9 s (392 k-points) on 16 vCPUs, summing to 25 s.", "r²SCAN relaxation (12 atoms, 160 k-points, 5 steps): 15 s on 16 vCPUs (AMD EPYC).", "r²SCAN single point with band energies (12 atoms, 200 k-points, bands at 282 k-points): 18 s on 16 vCPUs (AMD EPYC).", "r²SCAN single point with density of states (12 atoms, 96 k-points, 768-point k-mesh for the density of states): 16 s on 16 vCPUs (AMD EPYC).", "r²SCAN+SOC single point with density of states (12 atoms, 96 k-points, 768-point k-mesh for the density of states): 48 s on 16 vCPUs (Intel Xeon).", "Together these used 35 vCPU-minutes."]}}